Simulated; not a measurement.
{"formula": "ErAuIn", "space_group": "P-62m", "property": "electric field gradients and quadrupole couplings", "method": {"name": "r²SCAN", "program": "our DFT code", "known_error": "These runs use's own PAW data, which differ from the ground state's."}, "notes": ["The gradients are for atoms at rest. Vzz is the tensor's principal value of largest size. A coupling is the size of eQVzz/h, for the isotope's tabulated quadrupole moment Q (Stone, IAEA, INDC(NDS)-0833, 2021). A site's number counts its element's sites in the structure's order.", "Spin–orbit coupling is left out, which can move the gradients at and beside Au and In. In our tests it moved some heavy elements' by next to nothing, and Bi's in Bi₂Se₃ by over half.", "In our tests on five metals of lanthanides with 4f in the core, each relaxed in both codes, our DFT code's and VASP's gradients at atoms other than the lanthanide and Pt differed by up to a quarter, and small ones and their asymmetries by more.", "Any hyperfine field from the 4f moments of Er is left out.", "The remaining notes are on the crystal's structure and ground state.", "Er is calculated as trivalent, with its 4f electrons held in the core, so their moment and levels are left out. Its PAW file is pslibrary's, regenerated with an added f projector that was set by agreement with VASP.", "The ground state's values with spin–orbit coupling are our DFT code's without it, plus the changes that VASP finds in r²SCAN, since our DFT code can't add it with our PAW files that hold 4f electrons in the core."], "caution": "Some of these results are doubtful; see the notes after them.", "values": {"sites": {"Er": {"Vzz_1e21_V_per_m2": null}, "Au1": {"Vzz_1e21_V_per_m2": 16.5, "asymmetry": 0.0, "Vzz_axis": "along c", "isotope": "197Au", "quadrupole_coupling_size_MHz": 218, "highest_NQR_line_MHz": 109}, "Au2": {"Vzz_1e21_V_per_m2": 19.4, "asymmetry": 0.0, "Vzz_axis": "along c", "isotope": "197Au", "quadrupole_coupling_size_MHz": 256, "highest_NQR_line_MHz": 128}, "In": {"Vzz_1e21_V_per_m2": -6.54, "asymmetry": 0.55, "isotope": "115In", "quadrupole_coupling_size_MHz": 122, "highest_NQR_line_MHz": 19.8}}}, "structure": {"cell": {"a": 7.702, "c": 3.885}, "sites": [["Er", "3f", 0.4027, 0, 0], ["Au", "1a", 0, 0, 0], ["Au", "2d", "1/3", "2/3", 0.5], ["In", "3g", 0.7365, 0, 0.5]], "relaxed_in": "r²SCAN", "starting_structure": "a measured one from the Crystallography Open Database"}, "ground_state": {"method": "r²SCAN", "program": "our DFT code", "energy_above_hull_meV_per_atom": 0, "magnetic_order_without_4f_moments": "none"}, "notes_on_the_results": {"notes": ["In 10²¹ V/m², Vzz comes out as −7.58 (asymmetry 0.78) at Er. That isn't given as a value, since the 4f electrons are frozen as a round shell, which leaves out their own gradient.", "At Au1, a coarser mesh of k-points changes the gradient by 12%.", "By Löwdin's projections in our DFT code, Au1's d orbitals hold 9.54 electrons, and dxy + dx²−y² − (dxz + dyz)/2 − dz² is 0.00, with z along the axis of Vzz; Au2's d orbitals hold 9.53 electrons, and dxy + dx²−y² − (dxz + dyz)/2 − dz² is −0.02, with z along the axis of Vzz. These counts move charge from anions to cations, so they compare only between sites with like neighbours, and to about 0.03 electron. A positive imbalance makes Vzz more positive, but uneven p orbitals, which aren't counted, often outweigh it.", "The gradient at Au1 and Au2 is less sure than the known error says. Those of linear gold(I) were 11 to 38% too small, and those of square-planar gold(III) up to 1.9 mm/s off, most of all where the measured one is near zero.", "At In, a coarser mesh of k-points may change the gradient by up to a quarter, or by 0.04 × 10²¹ V/m² where it is small.", "The remaining notes are on the crystal's structure and ground state.", "Learned potentials relaxed some other structures of this formula and put them higher, and DFT didn't calculate them, so one may still be lower."]}, "run_times": {"this_property": ["Our DFT code, r²SCAN single point with electric field gradients (9 atoms, 2,541 k-points): 1.8 min on 4 vCPUs (Intel Xeon).", "Our DFT code, r²SCAN single point with electric field gradients on a coarser k-mesh as a check (9 atoms, 1,296 k-points): 1.8 min on 4 vCPUs (Intel Xeon).", "Our DFT code, r²SCAN single point (9 atoms, 637 k-points): 46 s on 4 vCPUs (AMD EPYC).", "Together these used 17 vCPU-minutes."]}}